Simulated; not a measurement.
{"formula": "Y2AgAu3", "space_group": "P4mm", "property": "relaxed structure and formation energy", "method": {"name": "r²SCAN", "program": "dft", "known_error": "On alloys and other crystals with few anions or none in our tests, it missed measured formation enthalpies by 0.05 eV per atom and volumes by 1.5% on average. Its competing phases and elements may have used one too. Put on one zero, their energies agreed within 0.13 meV per atom in nine of ten, but about one magnetic run in fifty ended in another state."}, "notes": ["A learned potential took the relaxation's first steps, and DFT finished it. No distortion of lower symmetry was looked for, except any that an order of spins or orbitals brings, so the crystal may be unstable against one.", "The values with spin–orbit coupling rest on a further run, with no atom moved. All the others leave it out.", "The hull is built from a list of measured and predicted phases of these elements, in the same method. Most of those were relaxed by a learned potential and then loosely by DFT, which in a few left the potential's cell as it was.", "In our tests the cohesive energies of 22 transition metals missed by 0.4 eV per atom on average, and a compound carries its elements' errors in proportion.", "The states at the Fermi level are averaged over about 0.1 eV.", "A label such as Y1 counts that element's sites, in the structure's order.", "The formation energy is relative to hcp Y (ferromagnetic in r²SCAN, unlike the real metal; the moments lower that metal by about 40 meV per Y atom), fcc Ag and fcc Au.", "Our list of phases has no other structure of this formula, so none was compared."], "structure": {"cell": {"a": 3.733, "c": 9.034}, "sites": [["Y", "1a", 0, 0, 0], ["Y", "1b", 0.5, 0.5, 0.4897], ["Ag", "1a", 0, 0, 0.6693], ["Au", "1a", 0, 0, 0.3373], ["Au", "1b", 0.5, 0.5, 0.1591], ["Au", "1b", 0.5, 0.5, 0.8265]], "relaxed_in": "r²SCAN", "before_relaxation": {"source": "a calculated one from the Open Quantum Materials Database", "space_group": "P4mm", "cell": {"a": 3.746, "c": 9.146}, "sites": [["Y", "1a", 0, 0, 0], ["Y", "1b", 0.5, 0.5, 0.4903], ["Ag", "1a", 0, 0, 0.6682], ["Au", "1a", 0, 0, 0.3365], ["Au", "1b", 0.5, 0.5, 0.1606], ["Au", "1b", 0.5, 0.5, 0.8287]]}}, "values": {"formation_energy_eV_per_atom": -0.788, "energy_above_hull_meV_per_atom": 0, "cohesive_energy_eV_per_atom": 4.35, "band_gap_eV": 0.0, "states_at_fermi_level_per_eV_per_atom": 0.36, "unenhanced_sommerfeld_coefficient_mJ_per_K2_per_mol_of_atoms": 0.84, "density_g_per_cm3": 11.56, "volume_Å3_per_atom": 20.98, "magnetic_order": "none", "formation_energy_with_spin_orbit_eV_per_atom": -0.797, "band_gap_with_spin_orbit_eV": 0.0, "states_at_fermi_level_with_spin_orbit_per_eV_per_atom": 0.35, "dimensions_of_bonding": 3, "is_polar": true, "nearest_neighbours_Å": {"Y–Au": 2.98, "Y–Ag": 2.99, "Ag–Au": 3.0}, "neighbours": {"Y1": "1 Ag at 2.99 Å and 9 Au (4 at 3.01, 1 at 3.05 and 4 at 3.07 Å)", "Y2": "6 Au (4 at 2.98, 1 at 2.99 and 1 at 3.04 Å) and 4 Ag at 3.10 Å", "Ag": "5 Y (1 at 2.99 and 4 at 3.10 Å) and 5 Au at 3.00 Å", "Au1": "5 Y (4 at 2.98 and 1 at 3.05 Å), 1 Ag at 3.00 Å and 4 Au at 3.09 Å", "Au2": "5 Y (1 at 2.99 and 4 at 3.01 Å) and 5 Au (1 at 3.00 and 4 at 3.09 Å)", "Au3": "4 Ag at 3.00 Å, 1 Au at 3.00 Å and 5 Y (1 at 3.04 and 4 at 3.07 Å)"}, "shortest_distances_of_other_pairs_Å": {"Y–Y": 3.73, "Ag–Ag": 3.73}, "lowest_mixture_of_other_formulas": [{"formula": "YAu2", "space_group": "I4/mmm", "share_of_atoms": 0.468, "formation_energy_eV_per_atom": -0.919, "structure_is_from": "the Materials Project"}, {"formula": "Y7Au10", "space_group": "Cmce", "share_of_atoms": 0.319, "formation_energy_eV_per_atom": -0.939, "structure_is_by_analogy": true}, {"formula": "Y14Ag51", "space_group": "P-6", "share_of_atoms": 0.212, "formation_energy_eV_per_atom": -0.239, "structure_is_from": "the Materials Project"}], "energy_above_that_mixture_meV_per_atom": -7}, "notes_on_the_results": {"notes": ["The relaxed crystal is itself among the listed phases, one from OQMD.", "No lower state came from starting with parallel spins."]}, "run_times": {"relaxation_and_ground_state": ["The learned potential PET-MAD, first guess at the structure, which DFT may not use (6 atoms): 11 s on 4 vCPUs (Intel Xeon).", "r²SCAN single point, 5 runs (6 atoms): from 12 s (72 k-points, spin-polarised) to 20 s (726 k-points) on 4 vCPUs (AMD EPYC), summing to 74 s.", "r²SCAN relaxation (6 atoms, 294 k-points, 4 steps): 17 s on 4 vCPUs (AMD EPYC).", "r²SCAN single point with band energies (6 atoms, 384 k-points, bands at 178 k-points): 21 s on 4 vCPUs (AMD EPYC).", "r²SCAN single point with density of states (6 atoms, 144 k-points, 1,152-point k-mesh for the density of states): 20 s on 4 vCPUs (AMD EPYC).", "r²SCAN+SOC single point with density of states (6 atoms, 144 k-points, 1,152-point k-mesh for the density of states): 20 s on 16 vCPUs (AMD EPYC).", "Together these used 15 vCPU-minutes."]}}